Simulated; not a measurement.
{"formula": "LaZnFeSnO6", "space_group": "Pc", "property": "electronic permittivity and Born charges", "method": {"name": "HSE06 perturbation theory, with the ions held, on the structure from r²SCAN+U (U = 2.5 eV on Fe), in its magnetic order", "program": "dft", "known_error": "In our tests of HSE06 on 15 magnetic insulators, beside four in which it gave no value or didn't finish, the electronic permittivity was typically 6% from the measured one, and no crystal's mean error was much over 10%, except in two compounds of Eu, whose values were 20 and 51% too high."}, "notes": ["The indices and the reflectance, at normal incidence, hold well below the gap and above the vibrations, and the polarisability is by Clausius and Mossotti's relation. A single permittivity is a mean over directions, and the single index and the reflectance follow from the mean electronic permittivity. The principal indices are listed lowest first, and the birefringence is their spread.", "Tensors have x along a and y in the plane of a and b, and a Born tensor is that of the atom at its site's listed position, with a row for each direction of the field. An element's sites are numbered in the structure's order.", "The structure's stability wasn't tested in HSE06.", "The values leave out spin–orbit coupling.", "The remaining notes are on the crystal's structure and ground state.", "In our tests on oxides, the gap in r²SCAN with a U missed measured ones by 0.5 eV on average, and was about as often too wide as too narrow.", "r²SCAN+U can choose the wrong magnetic order, or give one to a crystal that really has none."], "structure": {"cell": {"a": 5.435, "b": 5.812, "c": 9.509, "beta": 124.7}, "sites": [["La", "2a", 0, 0.1948, 0], ["Zn", "2a", 0.4967, 0.1426, 0.4953], ["Fe", "2a", 0.7396, 0.2781, 0.2526], ["Sn", "2a", 0.2272, 0.2753, 0.7436], ["O", "2a", 0.0845, 0.0501, 0.3012], ["O", "2a", 0.3831, 0.4354, 0.2058], ["O", "2a", 0.4734, 0.0683, 0.6909], ["O", "2a", 0.5629, 0.2318, 0.0017], ["O", "2a", 0.8482, 0.2219, 0.4964], ["O", "2a", 0.9741, 0.455, 0.7988]], "relaxed_in": "r²SCAN+U (U = 2.5 eV on Fe)", "starting_structure": "a calculated one from the Alexandria database"}, "values": {"electronic_permittivity": 4.48, "refractive_index": 2.12, "principal_refractive_indices": [2.099, 2.108, 2.145], "birefringence": 0.046, "reflectance_below_the_gap": 0.129, "electronic_polarisability_Å3_per_formula_unit": 15.8, "electronic_permittivity_tensor": [[4.6, 0, 0.03], [0, 4.45, 0], [0.03, 0, 4.41]], "born_charges_e": [{"site": "La", "mean": 4.16, "tensor": [[4.31, 0.39, 0.13], [0.43, 4.01, -0.06], [-0.02, 0.03, 4.16]]}, {"site": "Zn", "mean": 2.18, "tensor": [[2.42, 0.24, -0.04], [0.19, 1.9, -0.01], [-0.01, -0.07, 2.24]]}, {"site": "Fe", "mean": 3.86, "tensor": [[3.96, 0.03, 0.16], [-0.17, 3.85, 0.04], [0.04, 0.09, 3.76]]}, {"site": "Sn", "mean": 4.47, "tensor": [[4.42, 0.25, -0.19], [-0.17, 4.62, 0.11], [0.11, -0.04, 4.36]]}, {"site": "O1", "mean": -2.46, "tensor": [[-2.61, 0.47, 0.09], [0.48, -2.42, 0.28], [0.02, 0.18, -2.35]]}, {"site": "O2", "mean": -2.5, "tensor": [[-2.8, 0.6, -0.47], [0.56, -2.75, -0.34], [-0.47, -0.41, -1.94]]}, {"site": "O3", "mean": -2.36, "tensor": [[-2.49, 0.3, -0.02], [0.34, -2.27, -0.27], [0.01, -0.16, -2.32]]}, {"site": "O4", "mean": -2.54, "tensor": [[-2.66, -0.01, 0.04], [0.09, -1.78, -0.11], [0.06, -0.08, -3.18]]}, {"site": "O5", "mean": -2.33, "tensor": [[-2.09, -0.05, 0.07], [-0.07, -2.02, 0.07], [0.05, 0.04, -2.87]]}, {"site": "O6", "mean": -2.49, "tensor": [[-2.46, 0.75, 0.22], [0.69, -3.15, 0.55], [0.21, 0.62, -1.87]]}]}, "ground_state": {"method": "r²SCAN+U", "program": "dft", "energy_above_hull_meV_per_atom": 120, "magnetic_order": "antiferromagnetic"}, "run_times": {"this_property": ["HSE06 single point (40 atoms, 12 k-points, spin-polarised): 74 s on 16 vCPUs (Intel Xeon).", "HSE06 DFPT permittivity and Born charges with their ground state (40 atoms, 12 k-points, further k-points of its own for the field's response, spin-polarised): 17 min on 32 vCPUs (Intel Xeon).", "Together these used 9.2 vCPU-hours."]}}